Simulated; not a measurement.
{"formula": "Ca3Ag7Ga2", "space_group": "R-3m", "property": "relaxed structure and formation energy", "method": {"name": "r²SCAN", "program": "dft", "known_error": "On alloys and other crystals with few anions or none in our tests, it missed measured formation enthalpies by 0.05 eV per atom and volumes by 1.5% on average. Its competing phases and elements may have used any of our builds. Put on one zero, their energies agreed within 0.13 meV per atom in nine of ten, but about one magnetic run in fifty ended in another state."}, "notes": ["A learned potential took the relaxation's first steps, and DFT finished it. No distortion of lower symmetry was looked for, except any that an order of spins or orbitals brings, so the crystal may be unstable against one.", "The hull is built from a list of measured and predicted phases of these elements, in the same method. Most of those were relaxed by a learned potential and then loosely by DFT, which in a few left the potential's cell as it was.", "In our tests the cohesive energies of 22 transition metals missed by 0.4 eV per atom on average, and a compound carries its elements' errors in proportion.", "The states at the Fermi level are averaged over about 0.1 eV.", "A label such as Ca1 counts that element's sites, in the structure's order.", "The formation energy is relative to fcc Ca, fcc Ag and α-Ga.", "Our list of phases has no other structure of this formula, so none was compared."], "structure": {"cell": {"a": 5.692, "c": 26.79}, "sites": [["Ca", "3a", 0, 0, 0], ["Ca", "6c", 0, 0, 0.1421], ["Ag", "3b", 0, 0, 0.5], ["Ag", "18h", 0.1655, 0.8345, 0.2527], ["Ga", "6c", 0, 0, 0.333]], "relaxed_in": "r²SCAN", "before_relaxation": {"source": "a calculated one from the Alexandria database", "space_group": "R-3m", "cell": {"a": 5.75, "c": 27.093}, "sites": [["Ca", "3a", 0, 0, 0], ["Ca", "6c", 0, 0, 0.1423], ["Ag", "3b", 0, 0, 0.5], ["Ag", "18h", 0.1657, 0.8343, 0.2523], ["Ga", "6c", 0, 0, 0.3325]]}}, "values": {"formation_energy_eV_per_atom": -0.247, "energy_above_hull_meV_per_atom": 67, "cohesive_energy_eV_per_atom": 2.92, "band_gap_eV": 0.0, "states_at_fermi_level_per_eV_per_atom": 0.44, "unenhanced_sommerfeld_coefficient_mJ_per_K2_per_mol_of_atoms": 1.04, "density_g_per_cm3": 6.73, "volume_Å3_per_atom": 20.88, "magnetic_order": "none", "dimensions_of_bonding": 3, "is_polar": false, "nearest_neighbours_Å": {"Ag–Ga": 2.7, "Ag–Ag": 2.83, "Ca–Ag": 3.29, "Ca–Ga": 3.29}, "neighbours": {"Ca1": "6 Ga at 3.29 Å, 12 Ag at 3.57 Å and 2 Ca at 3.81 Å", "Ca2": "12 Ag (6 at 3.29, 3 at 3.35 and 3 at 3.38 Å) and 4 Ca (3 at 3.54 and 1 at 3.81 Å)", "Ag1": "6 Ag at 2.84 Å and 6 Ca at 3.35 Å [icosahedron]", "Ag2": "2 Ga at 2.70 and 2.73 Å, 5 Ag (2 at 2.83, 1 at 2.84 and 2 at 2.87 Å) and 5 Ca (2 at 3.29, 1 at 3.38 and 2 at 3.57 Å) [icosahedron]", "Ga": "6 Ag (3 at 2.70 and 3 at 2.73 Å), 3 Ca at 3.29 Å and 3 Ga at 3.29 Å"}, "lowest_mixture_of_other_formulas": [{"formula": "Ca2Ag7", "space_group": "Cmcm", "share_of_atoms": 0.75, "formation_energy_eV_per_atom": -0.218, "structure_is_from": "the Materials Project"}, {"formula": "CaGa2", "space_group": "P6_3/mmc", "share_of_atoms": 0.25, "formation_energy_eV_per_atom": -0.601, "structure_is_from": "the Materials Project"}], "energy_above_that_mixture_meV_per_atom": 67}, "notes_on_the_results": {"notes": ["No lower state came from starting with parallel or opposed spins."]}, "run_times": {"relaxation_and_ground_state": ["The learned potential PET-MAD, first guess at the structure, which DFT may not use (12 atoms): 16 s on 4 vCPUs (AMD EPYC).", "r²SCAN single point, 9 runs (12 atoms): from 16 s (200 k-points, light settings) to 54 s (196 k-points, spin-polarised, light settings) on 4 vCPUs (Intel Xeon), summing to 4.5 min.", "r²SCAN single point, 3 runs (24 atoms, spin-polarised, light settings): from 18 s (98 k-points) to 57 s (100 k-points) on 16 vCPUs (Intel Xeon), summing to 1.7 min.", "r²SCAN relaxation (12 atoms, 196 k-points, 4 steps): 14 s on 16 vCPUs (Intel Xeon).", "r²SCAN single point with band energies (12 atoms, 196 k-points, bands at 98 k-points): 16 s on 16 vCPUs (Intel Xeon).", "Together these used 55 vCPU-minutes."]}}